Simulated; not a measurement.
{"formula": "CsGdAuTe3", "space_group": "Cmcm", "property": "Mössbauer parameters", "of": {"nucleus": "197Au"}, "method": {"name": "r²SCAN+rVV10", "program": "dft", "known_error": "Those of linear gold(I) were 11 to 38% too small, and those of square-planar gold(III) up to 1.9 mm/s off, most of all where the measured one is near zero. These runs use the DFT code's usual PAW data, as the ground state did."}, "notes": ["The hyperfine field rests on the calculated magnetic order, leaves out its orbital and dipolar parts, which can be as large, and isn't given as a value. It has hardly been tested at this nucleus, and may be several times off.", "Spin–orbit coupling is left out, which can move the gradients at and beside Gd, Au and Te. In our tests it moved some heavy elements' by next to nothing, and Bi's in Bi₂Se₃ by over half.", "The gradients are those of the magnetic state, whose order, uneven filling of the orbitals or slight distortion can give a site a gradient or an asymmetry that the structure's symmetry forbids."], "caution": "The crystal's structure or ground state is in some doubt; see the notes after the results.", "values": {"sites": {"Au": {"isomer_shift_mm_per_s": null, "quadrupole_splitting_mm_per_s": -1.03, "Vzz_1e21_V_per_m2": -9.02, "asymmetry": 0.67, "Vzz_axis": "along c", "contact_hyperfine_field_T": null}}}, "structure": {"cell": {"a": 4.248, "b": 17.425, "c": 11.366}, "sites": [["Cs", "4c", 0, 0.2498, 0.25], ["Gd", "4a", 0, 0, 0], ["Au", "4c", 0, 0.5353, 0.25], ["Te", "4c", 0, 0.9324, 0.25], ["Te", "8f", 0, 0.3753, 0.5515]], "relaxed_in": "r²SCAN+rVV10", "starting_structure": "a calculated one from the Open Quantum Materials Database"}, "ground_state": {"method": "r²SCAN+rVV10", "program": "dft", "energy_above_hull_meV_per_atom": 48, "magnetic_order": "antiferromagnetic", "kind_of_order_is_decided_in_this_method": false}, "notes_on_the_results": {"notes": ["The parameters are for atoms at rest. Velocities are for the γ ray of 77.3 keV. The splitting has the sign of eQVzz, for the ground level's tabulated quadrupole moment Q of +547 mb (Stone, IAEA, INDC(NDS)-0833, 2021).", "At Au the isomer shift comes out as +0.12 mm/s.", "At Au, a coarser mesh of k-points changes the quadrupole splitting by 0.05 mm/s.", "At Au the calculation gives a contact hyperfine field of zero.", "The isomer shift is against a source in Pt, from the density at the nucleus by a straight line that is fitted to the measured shifts of 12 sites. It misses those by nearly a fifth of their range, so the shift isn't given as a value.", "The remaining notes are on the crystal's structure and ground state.", "The magnetic order is undecided, since the lowest states are too close to rank with confidence.", "r²SCAN+rVV10 can choose the wrong magnetic order in a metal."]}, "run_times": {"this_property": ["r²SCAN+rVV10 single point with electric field gradients (24 atoms, 224 k-points, spin-polarised): 2.6 min on 16 vCPUs (Intel Xeon).", "r²SCAN+rVV10 single point with electric field gradients on a coarser k-mesh as a check (24 atoms, 120 k-points, spin-polarised): 6.5 min on 16 vCPUs (Intel Xeon).", "Together these used 2.4 vCPU-hours."]}}